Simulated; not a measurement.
{"formula": "CsAgMoCl6", "space_group": "P312", "property": "effective masses", "method": {"name": "r²SCAN+U+rVV10 without spin–orbit coupling or phonons, as the bare bands' conductivity masses, averaged over each edge's carriers at 300 K", "program": "The DFT code and BoltzTraP2 26.3.1"}, "notes": ["A carrier's mass is the harmonic mean over directions.", "The distance to the next band is the least at one k-point, among the states within 0.1 eV of the edge.", "A density-of-states mass is that of one band with both spins which would hold as many carriers.", "The moments are held in their order, which a real crystal may have lost at 300 K. Another order, even of nearly the same energy, can halve or double a heavy mass.", "These masses can depend strongly on the U, and with the same U two codes differed by a quarter in one of our tests. Real carriers in such a crystal may hop as small polarons, which are left out.", "Coordinates of k are in the reciprocal axes of the conventional cell.", "The remaining notes are on the crystal's structure and ground state.", "r²SCAN+U+rVV10 can choose the wrong magnetic order, or give one to a crystal that really has none."], "caution": "Some of these results are doubtful; see the notes after them.", "structure": {"cell": {"a": 6.689, "c": 7.595}, "sites": [["Cs", "1a", 0, 0, 0], ["Ag", "1d", "1/3", "2/3", 0.5], ["Mo", "1f", "2/3", "1/3", 0.5], ["Cl", "6l", 0.3792, 0.0354, 0.6839]], "relaxed_in": "r²SCAN+U+rVV10 (U = 2.7 eV on Mo)", "starting_structure": "a calculated one from the Alexandria database"}, "values": {"electron_mass_mₑ": 1.6, "electron_masses_by_direction_mₑ": {"in the ab plane": 1.1, "along c": 10}, "electron_density_of_states_mass_mₑ": 1.1, "effective_density_of_conduction_states_at_300_K_per_cm3": 3e+19, "conduction_bottom_at": "Γ", "distance_to_the_next_conduction_band_of_its_spin_eV": 2.91, "distance_to_the_conduction_bottom_of_the_other_spin_eV": 1.7, "hole_mass_mₑ": 6.7, "hole_masses_by_direction_mₑ": {"in the ab plane": 5.3, "along c": 13}, "hole_density_of_states_mass_mₑ": 5.0, "effective_density_of_valence_states_at_300_K_per_cm3": 2.8e+20, "valence_top_at": "near k = (0.34, 0.33, 0.08)", "distance_to_the_next_valence_band_of_its_spin_eV": 0.0, "distance_to_the_valence_top_of_the_other_spin_eV": 0.19}, "ground_state": {"method": "r²SCAN+U+rVV10", "program": "dft", "energy_above_hull_meV_per_atom": 92, "magnetic_order": "ferromagnetic", "kind_of_order_is_decided_in_this_method": false}, "notes_on_the_results": {"notes": ["The gap of these bands, 0.24 eV, is well under HSE06's, 1.17, so their edges may be other states than the real ones, or have other shapes.", "The remaining notes are on the crystal's structure and ground state.", "The magnetic order is undecided, since the lowest states are too close to rank with confidence.", "The gap in r²SCAN+U+rVV10 may be too narrow, but a U on Mo or W can also open a gap in a crystal that is really a metal."], "on_the_method": {"known_error": "We have no test on magnets or on bands as narrow as its holes', whose masses depend strongly on the functional and the U, and whose real carriers often hop as small polarons."}}, "run_times": {"this_property": ["r²SCAN+U+rVV10 single point with band energies, 5 runs (9 atoms, 150 k-points, spin-polarised): from 15 s (bands at 33 k-points) to 50 s (bands at 320 k-points) on 16 vCPUs (Intel Xeon), summing to 2.5 min.", "r²SCAN+U+rVV10 single point with band energies (9 atoms, 150 k-points, bands at 1 k-point, spin-polarised): 26 s on 4 vCPUs (Intel Xeon).", "BoltzTraP2, band interpolation and Boltzmann transport (9 atoms, 5 bands, 197 irreducible k-points): 3 s on 4 vCPUs (AMD EPYC).", "Together these used 42 vCPU-minutes."]}}